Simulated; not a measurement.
{"formula": "Sb2S3", "space_group": "Pnma", "property": "thermal expansion", "method": {"name": "the quasi-harmonic approximation to first order (Grüneisen's relation), by finite displacements in r²SCAN+rVV10", "program": "Our DFT code for the forces and stresses, with our own scripts for the phonons and their sums", "known_error": "In our test of r²SCAN on 31 insulators without moments, mostly simple and all bonded in three dimensions, which left out unsettled results, the mean coefficient near 300 K was typically 9% from the measured one, and nine in ten were within 20%."}, "notes": ["Wavevectors q are in the reciprocal axes of the conventional cell.", "The values leave out spin–orbit coupling.", "The remaining notes are on the crystal's structure and ground state.", "The gap in r²SCAN+rVV10 is typically 20 to 30% too narrow, by our tests."], "caution": "Some of these results are doubtful; see the notes after them.", "structure": {"cell": {"a": 11.472, "b": 3.841, "c": 11.215}, "sites": [["Sb", "4c", 0.029, 0.25, 0.1734], ["Sb", "4c", 0.3525, 0.25, 0.9652], ["S", "4c", 0.0496, 0.25, 0.6224], ["S", "4c", 0.2048, 0.25, 0.3092], ["S", "4c", 0.376, 0.25, 0.5607]], "relaxed_in": "r²SCAN+rVV10", "starting_structure": "a measured one from the Crystallography Open Database"}, "values": {"mean_linear_expansion_at_300_K_1e-6_per_K": null}, "measured": ["The measured bulk modulus is 27.2 GPa, at 300 K, by x-ray diffraction under pressure, on a powder (Efthimiopoulos et al., Scientific Reports, 2016).", "The measured heat capacity is 23.95 J/(K·mol of atoms), at 298 K (assessed by Robie and Hemingway, U.S. Geological Survey Bulletin 2131, 1995)."], "ground_state": {"method": "r²SCAN+rVV10", "program": "our DFT code", "energy_above_hull_meV_per_atom": 0, "magnetic_order": "none"}, "notes_on_the_results": {"notes": ["The expansion isn't settled, since its modes vary too much over the zone: a set of wavevectors and a finer one give mean linear coefficients of 17.5 and 14.9 × 10⁻⁶/K, and differ by up to 5.0 along an axis. The numbers that follow may be far off, and aren't counted as results. The phonons are frozen waves at 3 special wavevectors, in supercells of up to 80 atoms, with the crystal pulled and pushed by up to 0.8%. As a check, a set that samples the zone more coarsely (2 special wavevectors, in supercells of up to 40 atoms) gives a mean coefficient of 17.5 × 10⁻⁶/K and a mean Grüneisen parameter of 0.83. Along an axis the two sets' coefficients differ by up to 5.0 × 10⁻⁶/K. Both sets were chosen by the learned potential PET-OMAD, which gives 15.4 × 10⁻⁶/K for the mean coefficient, on a structure that the potential relaxed and DFT didn't. Both may miss the long waves that move whole chains or molecules.", "At 300 K the mean linear coefficient is 14.9 × 10⁻⁶/K: 10.7 along a, 20.8 along b and 13.2 along c. The mean coefficient is 12.8 at 100 K, 14.5 at 200 K, 15.1 at 400 K, 15.1 at 500 K and 15.2 at 700 K. By 1000 K its length along an axis has changed by over 1.7%, beyond which this first-order theory isn't trusted. At face value, and if the crystal stays solid, it gives 15.2 at 1000 K, 15.2 at 1300 K and an average of 15.2 from 300 to 1000 K, which isn't counted as a result. The modes and the stiffness are kept as at 0 K, so above 300 K a real crystal's coefficient usually rises further than these do.", "At 300 K the coefficient is the mean Grüneisen parameter, 0.71, times the heat capacity, 1.56 J/(K cm³), over three times the bulk modulus, 24.9 GPa by Reuss's bound, all at the volume that zero-point motion gives at 0 K. The first two multiply to the thermal pressure coefficient, by which the pressure rises at fixed volume: 1.12 MPa/K. The full quasi-harmonic approximation, which lets the crystal soften as it swells, gives 17.3 × 10⁻⁶/K, which differs by over 15%, and so isn't counted as a result. In our test on alkali halides it was 30 to 60% above measurement in PBEsol, and 10 to 25% in r²SCAN, while the first-order value was within 10% in both. Here the full approximation takes each frequency as a straight line in the strain. In our test on seven cubic crystals, a fifth to a third of its rise over the first-order value came from that simplification.", "The lowest third of the modes, at 65 cm⁻¹ on average and with 81% of their kinetic energy on Sb, have a Grüneisen parameter of 1.27, and add 9.4 × 10⁻⁶/K to the mean coefficient. For the middle third (166 cm⁻¹, 73% on S) those are 0.71 and 5.0, and for the highest (276 cm⁻¹, 88% on S) 0.08 and 0.5. In the coarser set of wavevectors the parameters differ from these by up to 0.34, and the frequencies by up to 6%. Modes with a negative Grüneisen parameter cancel 3% of what the rest adds. In the coarser set that share is 3%.", "If the cell were held, the thermal pressure would grow by 0.87 along a, 2.55 along b and 1.28 along c, in MPa/K. The compliances that turn that into strain, at the volume of 0 K, are S₁₁ = 35.1, S₂₂ = 12.6, S₃₃ = 27.8, S₁₂ = −3.96, S₁₃ = −7.51 and S₂₃ = −6.14 per TPa.", "Zero-point motion changes the static crystal's volume by +0.30%, and warming to 300 K by a further +1.11%, which makes 25.06 Å³ per atom. That takes the bulk modulus from the static crystal's 25.4 GPa to 23.0. The heat capacity at 300 K is 23.3 J/(K·mol of atoms) at constant volume, and 23.5 at constant pressure.", "The calculated modes' frequencies follow, in cm⁻¹ at the volume of 0 K, with each one's Grüneisen parameter under an even pressure in brackets. At q = (1/2, 0, 0), which stands for 25.0% of the zone: 2 × 17 (3.24), 2 × 23 (2.64), 2 × 35 (4.64), 2 × 38 (1.19), 2 × 48 (1.68), 2 × 49 (1.91), 2 × 62 (1.31), 2 × 64 (2.32), 2 × 78 (−0.02), 2 × 86 (1.29), 2 × 110 (0.97), 2 × 115 (0.89), 2 × 124 (0.46), 2 × 128 (1.03), 2 × 158 (1.41), 2 × 190 (0.44), 2 × 191 (0.64), 2 × 203 (0.38), 2 × 209 (0.54), 2 × 212 (0.08), 2 × 226 (0.38), 2 × 236 (0.49), 2 × 251 (0.50), 2 × 258 (0.45), 2 × 269 (−0.15), 2 × 292 (−0.21), 2 × 300 (−0.25), 2 × 314 (−0.13), 2 × 317 (−0.05), 2 × 344 (−0.13). At q = (1/2, 1/4, 0), which stands for 50.0% of the zone: 2 × 41 (1.35), 2 × 49 (1.26), 2 × 53 (1.07), 2 × 60 (1.45), 2 × 64 (0.25), 2 × 71 (0.79), 2 × 74 (1.42), 2 × 81 (0.18), 2 × 93 (0.73), 2 × 101 (0.74), 2 × 115 (0.72), 2 × 122 (0.54), 2 × 123 (0.92), 2 × 135 (1.25), 2 × 151 (1.65), 2 × 172 (0.59), 2 × 193 (0.45), 2 × 198 (0.28), 2 × 213 (0.35), 2 × 230 (0.52), 2 × 233 (0.52), 2 × 238 (0.56), 2 × 252 (−0.10), 2 × 255 (−0.04), 2 × 267 (0.05), 2 × 270 (0.05), 2 × 298 (−0.16), 2 × 305 (−0.03), 2 × 314 (−0.18), 2 × 324 (−0.12). At q = (1/2, 1/2, 0), which stands for 25.0% of the zone: 4 × 34 (5.07), 4 × 63 (−0.05), 4 × 77 (0.08), 4 × 85 (0.32), 4 × 103 (0.52), 4 × 123 (1.14), 4 × 139 (0.48), 4 × 162 (1.03), 4 × 205 (0.27), 4 × 219 (0.58), 4 × 230 (0.40), 4 × 248 (0.01), 4 × 259 (0.25), 4 × 299 (−0.05), 4 × 315 (−0.20).", "In DFT the crystal has no imaginary mode at the wavevectors that were calculated for these numbers, near the volume that zero-point motion gives it. It is stable throughout the zone in the learned potential PET-OMAD, on a structure that the potential relaxed and DFT didn't. But in the learned potentials PET-MAD and PET-OMat, which relax the structure in place of DFT, the crystal has imaginary modes of 15i and 15i cm⁻¹ at rest or under a slight strain. None of the distortions that DFT tried, frozen in with nothing relaxed, lowers its energy noticeably. If it has a very soft mode after all, so few wavevectors miss what that adds. Left out are defects, melting and other changes of phase, and any anharmonicity beyond the modes' shift with strain.", "A separate calculation of its harmonic spectrum, by frozen waves, found no imaginary mode at its own wavevectors.", "The remaining notes are on the crystal's structure and ground state.", "Only estimates put some other structures of this formula higher, so one may still be lower. They rest partly on a stored DFT result in ABINIT's r²SCAN, shifted by a fit to the scale of our DFT code's r²SCAN+rVV10, and partly on a structure that a learned potential relaxed, and DFT didn't."]}, "run_times": {"this_property": ["The learned potential PET-OMAD, relaxation, and quasi-harmonic phonons in supercells (20-atom unit cell): 2.8 min on 4 vCPUs (Intel Xeon).", "The learned potential PET-MAD, relaxation, and quasi-harmonic phonons in supercells (20-atom unit cell): 4.0 min on 4 vCPUs (Intel Xeon).", "The learned potential PET-OMat, relaxation, and quasi-harmonic phonons in supercells (20-atom unit cell): 3.4 min on 4 vCPUs (Intel Xeon).", "The learned potential PET-MAD, search for soft phonons and shears in small supercells, with nothing relaxed (20-atom unit cell, 8 irreducible q-points): 49 s on 4 vCPUs (Intel Xeon).", "The learned potential PET-OMat, search for soft phonons and shears in small supercells, with nothing relaxed (20-atom unit cell, 8 irreducible q-points): 39 s on 4 vCPUs (Intel Xeon).", "Our DFT code, r²SCAN+rVV10 single point, 161 runs: from 11 s (20 atoms, 90 k-points) to 2.5 min (80 atoms, 18 k-points) on 16 vCPUs, summing to 2.4 h.", "Our DFT code, r²SCAN+rVV10 single point, 36 runs (20 atoms, 48 k-points): 15 to 32 s each on 4 vCPUs (AMD EPYC), summing to 17 min.", "Together these used 40 vCPU-hours."]}}